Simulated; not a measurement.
{"formula": "CsKPaCl6", "space_group": "P-31c", "property": "magnetic ground state among collinear orders", "method": {"name": "r²SCAN+rVV10", "program": "dft", "known_error": "On compounds of Ce, Yb and the actinides in our tests, it told rightly whether a magnet has a net moment or is an antiferromagnet in 29 of 41, and gave moments to 30 of 43 that have no magnetic order. Its competing phases and elements may have used any of our builds. Put on one zero, their energies agreed within 0.13 meV per atom in nine of ten, but about one magnetic run in fifty ended in another state."}, "notes": ["The moments are spins alone, and a site's is that within a sphere whose radius is about 0.4 of its atom's shortest bond.", "The values with spin–orbit coupling rest on a further run, with no atom moved and the spins started along c. All the others leave it out.", "Few compounds of Pa have been made, so a missing competing phase is likelier than usual.", "A partly filled 5f shell has several states in r²SCAN, and a calculation can end in one that is up to 0.1 eV per atom above the lowest, with another gap and another ranking of the magnetic orders.", "The moments on protactinium are the spins alone, without the orbital moment, which opposes the spin and is usually as large or larger. The real moments on protactinium, and their order, may be quite different, or they may vanish.", "r²SCAN puts the filled 5f levels of protactinium too high and the empty ones too low, so the real gap may be much wider than r²SCAN's, as it was by 1.5 to 2 eV in our tests of three dioxides.", "With spin–orbit coupling a gap in r²SCAN+rVV10 is usually too narrow, so it needn't be nearer the real one than the gap without."], "caution": "Some of these results are doubtful; see the notes after them.", "structure": {"cell": {"a": 8.189, "c": 10.741}, "sites": [["Cs", "2c", "1/3", "2/3", 0.25], ["K", "2b", 0, 0, 0], ["Pa", "2d", "2/3", "1/3", 0.25], ["Cl", "12i", 0.0765, 0.3901, 0.6107]], "relaxed_in": "r²SCAN+rVV10", "starting_structure": "a calculated one from the Alexandria database"}, "values": {"magnetic_order": "ferromagnetic", "kind_of_order_is_decided_in_this_method": false, "net_moment_μB_per_formula_unit": 1.0, "magnetisation_T": 0.037, "site_moments_μB": {"Pa": 0.92}, "with_spin_orbit": {"sizes_of_spin_moments_μB": {"Pa": 0.85}, "net_spin_moment_μB_per_formula_unit": 0.93}, "without_it_on_the_same_k_points": {"sizes_of_spin_moments_μB": {"Pa": 0.92}, "net_spin_moment_μB_per_formula_unit": 1.0}}, "ground_state": {"method": "r²SCAN+rVV10", "program": "dft", "energy_above_hull_meV_per_atom": 53}, "notes_on_the_results": {"notes": ["The magnetic order is undecided, since the lowest states are too close to rank with confidence. One of them has opposed spins and no net moment, and the values are for another. The spins lie 7.2 Å or more apart and hardly couple, so they would be paramagnetic at all but the lowest temperatures.", "This is the lowest state found from nine collinear starts. With the full k-points, and relaxed only where that promised a gain, the best other state, in which the share of Pa–Pa pairs that are opposed is all at 7.15 Å, lies within 0.1 meV per Pa of it."]}}